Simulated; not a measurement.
{"formula": "MgTiIrIn", "space_group": "F-43m", "property": "effective masses", "method": {"name": "r²SCAN without spin–orbit coupling or phonons, as the bare bands' conductivity masses, averaged over each edge's carriers at 300 K", "program": "The DFT code and BoltzTraP2 26.3.1", "known_error": "In our tests against HSE06 with spin–orbit coupling, r²SCAN's mean masses were 8% off for the electrons of 12 semiconductors and 13% off for the holes of nine, which were mostly too light."}, "notes": ["The distance to the next band is the least at one k-point, among the states within 0.1 eV of the edge.", "Spin–orbit coupling on its heavy atoms can change the masses markedly.", "Spin–orbit coupling splits a degenerate valence top, and in our tests on nine cubic crystals made the holes' density-of-states mass 1.8 times lighter.", "The remaining notes are on the crystal's structure and ground state.", "In an intermetallic compound, boride, carbide or silicide of a transition metal, the gap in r²SCAN can be too wide as well as too narrow."], "values": {"electron_mass_mₑ": 2.4, "electron_density_of_states_mass_mₑ": 5.0, "effective_density_of_conduction_states_at_300_K_per_cm3": 2.8e+20, "conduction_bottom_at": "X", "distance_to_the_next_conduction_band_eV": 0.17, "hole_mass_mₑ": 0.88, "hole_density_of_states_mass_mₑ": 3.7, "effective_density_of_valence_states_at_300_K_per_cm3": 1.7e+20, "valence_top_at": "L", "distance_to_the_next_valence_band_eV": 0.0}, "structure": {"cell": {"a": 6.423}, "sites": [["Mg", "4a", 0, 0, 0], ["Ti", "4c", 0.25, 0.25, 0.25], ["Ir", "4b", 0.5, 0.5, 0.5], ["In", "4d", 0.75, 0.75, 0.75]], "relaxed_in": "r²SCAN", "starting_structure": "a calculated one from the Open Quantum Materials Database"}, "ground_state": {"method": "r²SCAN", "program": "dft", "energy_above_hull_meV_per_atom": 65, "magnetic_order": "none"}, "notes_on_the_results": {"notes": ["Two bands meet at the valence top, to within 5 meV."]}, "run_times": {"this_property": ["r²SCAN single point with band energies, 6 runs (4 atoms, 7×7×7 k-mesh): from 7 s (bands at 35 k-points) to 14 s (bands at 320 k-points) on 4 vCPUs (AMD EPYC), summing to 57 s.", "BoltzTraP2, band interpolation and Boltzmann transport (4 atoms, 6 bands, 554 irreducible k-points): 44 s on 4 vCPUs (AMD EPYC).", "Together these used 6.7 vCPU-minutes."]}}